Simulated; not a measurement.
{"formula": "Ba2Pd4BiAs3", "space_group": "P-4m2", "property": "Bader charges", "method": {"name": "r²SCAN, with Bader's analysis of the density", "program": "our DFT code", "known_error": "In our tests on over 100 crystals, our DFT code's and VASP's mean charges of an element differed by 0.01 e in the median, and by about 0.3 e at most, in perchlorates, where our DFT code's match a calculation with all the electrons."}, "notes": ["Sites are numbered by element in the order of the structure's list, and are given only where an element's atoms differ by 0.05 e or more.", "A Bader charge is not an oxidation state: in a salt it's usually smaller, and in an alloy it also counts how the atoms share the space.", "Our own script averages the atoms' charges, and gives any maximum of the density on a bond between two like atoms of a non-metal or metalloid to those atoms.", "Electrons between the atoms, as in an electride, count as an atom's unless the density has a maximum there.", "The values leave out spin–orbit coupling."], "values": {"mean_charges_e": {"Ba": 1.3, "Pd": -0.38, "Bi": 0.22, "As": -0.43}, "charges_of_unlike_sites_e": {"Pd1": -0.28, "Pd2": -0.28, "Pd3": -0.49}, "mean_basin_volumes_Å3": {"Ba": 24.9, "Pd": 20.6, "Bi": 24.9, "As": 22.1}}, "structure": {"cell": {"a": 4.595, "c": 10.593}, "sites": [["Ba", "2g", 0, 0.5, 0.2374], ["Pd", "1a", 0, 0, 0], ["Pd", "1b", 0.5, 0.5, 0], ["Pd", "2g", 0, 0.5, 0.6401], ["Bi", "1c", 0.5, 0.5, 0.5], ["As", "1d", 0, 0, 0.5], ["As", "2g", 0, 0.5, 0.8818]], "relaxed_in": "r²SCAN", "starting_structure": "a calculated one from the Alexandria database"}, "ground_state": {"method": "r²SCAN", "program": "our DFT code", "energy_above_hull_meV_per_atom": 46, "magnetic_order": "none"}, "run_times": {"this_property": ["Our DFT code, r²SCAN single point with Bader charges (10 atoms, 384 k-points): 52 s on 4 vCPUs (AMD EPYC)."]}}